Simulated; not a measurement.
{"formula": "InAl2N3", "space_group": "Cmc2_1", "property": "phonon-limited carrier mobility", "of": {"carriers": "electrons"}, "method": {"name": "Iterated Boltzmann equation with all phonons and electron–phonon matrix elements in PBEsol at the structure given, dipoles and quadrupoles included, on bands that our own script fitted to HSE06's, without spin–orbit coupling", "program": "ABINIT 10.8.3, and our DFT code for HSE06's bands", "known_error": "It leaves out defects, dopants and two-phonon scattering, and in our tests on ten mobilities it gave 0.7 to 3.2 times the measured value, and typically 1.7 times."}, "notes": ["Values without an axis are means over directions.", "The acoustic phonons' share is that of the resistivity's mean over directions, on the coarser mesh of wavevectors.", "The remaining notes are on the crystal's structure and ground state.", "The gap in r²SCAN is typically 20 to 30% too narrow, by our tests."], "caution": "Some of these results are doubtful; see the notes after them.", "values": {"drift_mobility_300K_cm2_per_V_s": 480, "drift_mobility_by_axis_300K_cm2_per_V_s": {"a": 530, "b": 550, "c": 360}, "weighted_mobility_300K_cm2_per_V_s": 72, "diffusion_coefficient_300K_cm2_per_s": 12, "momentum_relaxation_time_300K_fs": 79, "acoustic_branches_share_of_resistance_to_nearest_5_percent": 25, "conductivity_mass_300K_in_electron_masses": 0.29, "density_of_states_mass_of_all_valleys_300K_in_electron_masses": 0.28, "effective_density_of_states_300K_1e19_per_cm3": 0.38, "modelled_seebeck_coefficient_at_1e18_per_cm3_300K_microvolt_per_K": -290, "modelled_highest_power_factor_300K_microwatt_per_cm_K2": 9.2, "electronic_permittivity": 4.8, "static_permittivity": 9.5, "highest_phonon_energy_meV": 105}, "structure": {"cell": {"a": 9.76, "b": 5.612, "c": 5.199}, "sites": [["In", "4a", 0, 0.178, 0], ["Al", "8b", 0.1717, 0.3368, 0.4945], ["N", "4a", 0, 0.2014, 0.5799], ["N", "8b", 0.185, 0.3514, 0.13]], "relaxed_in": "r²SCAN", "starting_structure": "a calculated one from the Materials Project"}, "ground_state": {"method": "r²SCAN", "program": "our DFT code", "energy_above_hull_meV_per_atom": 7, "magnetic_order": "none"}, "notes_on_the_results": {"notes": ["In and Al are ordered here on sites with like surroundings, over which a real sample may mix them at random. The mobility is the ordered model's. Order can split the bands' edges, and scattering by disorder is left out, so the disordered alloy's may be several times lower.", "The electrons lie in one valley at Γ.", "The permittivities are PBEsol's, with its gap widened by 1.25 eV, as much as HSE06 widens it between PBEsol's edges. 1/ε∞ − 1/ε₀, together with the polar phonons' energy, sets how strongly those of long wavelength scatter. At shorter wavelengths the scattering keeps more of PBEsol's own screening.", "The Seebeck coefficient and the power factor are from a model with these carriers alone, in which the conductivity is a power of the energy, fitted to the Boltzmann equation's solution. The power factor is the highest within the doping that the model covers, at about 5 × 10¹⁸ per cm³. The model leaves out scattering by dopants, screening by their carriers, and phonon drag. In our tests on 19 samples of seven crystals, within the doping that it covers, it gave 0.3 to 1.4 times the measured Seebeck coefficients, and typically 0.8 times. It gave 1.2 to 6 times four measured power factors. Whether a crystal with so wide a gap can be doped that far isn't calculated. With a third as many wavevectors the power factor is 9% higher.", "With PBEsol's own bands (conductivity mass 0.27 mₑ) and electronic permittivity (5.5), the mobility would be about 1.3 times as high. With a third as many wavevectors for the carriers, the mobility is 13% higher, so a finer mesh would probably lower it further. That is for the mean. The coarser mesh gives 570 along a, 610 along b and 440 along c."]}, "run_times": {"this_property": ["ABINIT, PBEsol search for band valleys with its ground state (12 atoms): 6.9 min on 32 vCPUs (AMD EPYC).", "ABINIT, PBEsol DFPT electron–phonon coupling with its ground state and iterative Boltzmann mobilities (12 atoms, 3×3×3 q-mesh, k-meshes up to 50×50×50 near the band edge): 2.9 h on 60 vCPUs (AMD EPYC)."]}}